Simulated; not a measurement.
{"formula": "Ag2HfF6", "space_group": "P-62m", "property": "a calculation that gave no result", "of": {"calculation": "the study of a defect", "settings": {"put": "Yb", "on": "Ag", "light": true}}, "method": {"name": "the study of a defect, for the crystal as relaxed in r²SCAN", "program": "VASP 6.6.1"}, "notes": ["The remaining notes are on the crystal's structure and ground state.", "r²SCAN puts Cu's and Ag's filled d levels too high, so such a compound's gap is typically 1 to 2 eV too narrow, and can close.", "With spin–orbit coupling a gap in r²SCAN is usually too narrow, so it needn't be nearer the real one than the gap without."], "caution": "The crystal's structure or ground state is in some doubt; see the notes after the results.", "structure": {"cell": {"a": 6.143, "c": 3.411}, "sites": [["Ag", "2c", "1/3", "2/3", 0], ["Hf", "1b", 0, 0, 0.5], ["F", "3f", 0.2279, 0, 0], ["F", "3g", 0.664, 0, 0.5]], "relaxed_in": "r²SCAN", "starting_structure": "a calculated one, made by putting other elements into a structure from the Materials Project or the Crystallography Open Database and relaxing it with the learned potential PET-OMat"}, "ground_state": {"method": "r²SCAN", "program": "our DFT code", "energy_above_hull_meV_per_atom": 15, "magnetic_order": "none"}, "notes_on_the_results": {"notes": ["Its levels aren't settled, since at a charge of +1 and −1 a run didn't finish or didn't settle.", "The remaining notes are on the crystal's structure and ground state.", "The crystal lies 15 meV per atom above another structure of this formula, one built by analogy with a form of K₂HfF₆, in space group C2/c."]}, "run_times": {"this_calculation": ["Our DFT code, r²SCAN single point (9 atoms, 112 k-points): 7 s on 4 vCPUs (Intel Xeon 6975P-C).", "Our DFT code, HSE06 single point with band energies (9 atoms, 54 k-points, bands at 1 k-point): 14 s on 16 vCPUs (AMD EPYC).", "Our DFT code, r²SCAN single point with band energies (9 atoms, 225 k-points, bands at 4 k-points): 7 s on 4 vCPUs (Intel Xeon 6975P-C).", "Our DFT code, r²SCAN DFPT Γ-point phonons, permittivity and Born charges with their ground state (9 atoms, 112 k-points, further k-points of its own for the field's response): 44 s on 4 vCPUs (AMD EPYC)."]}}